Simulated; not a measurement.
{"formula": "HfZrFeIr", "space_group": "F-43m", "property": "orbital make-up of the electronic states", "method": {"name": "r²SCAN, with Löwdin's projections of the states", "program": "our DFT code", "known_error": "In our tests on 61 crystals, our DFT code and VASP agreed within 0.05 eV on a centre and 1 point on a share nine times in ten, but another choice of orbitals often changes a share by 10 to 60% of itself, and typically moves a centre by 0.1 eV, or by 0.3 for an early metal's d and 0.7 for a metal's p."}, "notes": ["Our DFT code projects the states on free atoms' orbitals, made orthogonal by Löwdin's method, and our own script averages over energy, so counts and shares are approximate.", "A shell's centre is the mean energy of the middle 80% of its filled states, over all its element's atoms, and its marks are the means around their 10% and 90% points. Its count includes its share of the bonds, so a formally empty shell has one too.", "Energies are from the Fermi level, and states are counted down to −12 eV, or −17 for Hf 5d and Zr 4d. A shell may have gaps between its marks, so its centre is a mean and needn't be a level. Weight in a distant band can pull a mark far out, and the centre too.", "Densities of states are of both spins, and are converged to about 5%, except beside narrow peaks and in dips. Those at the Fermi level are averaged over about 0.1 eV, so beside a steep edge they take in its tail.", "The rest of the states lies in shells that aren't named, such as most elements' outer s, or in no orbital, as between the atoms. Most metals' empty p shells aren't projected on, so their neighbours' counts and shares take in part of that weight.", "These states are calculated without spin–orbit coupling, which would split Hf 5d and Ir 5d.", "The remaining notes are on the crystal's structure and ground state.", "r²SCAN puts the magnetic metals Cr, Fe and Co too low in energy beside many of their compounds, so one that has been made can seem unstable, most of all where that element is among its competing phases.", "r²SCAN can give a metal moments that are too large, or that the real one lacks, and can choose the wrong order."], "structure": {"cell": {"a": 6.476}, "sites": [["Hf", "4a", 0, 0, 0], ["Zr", "4b", 0.5, 0.5, 0.5], ["Fe", "4c", 0.25, 0.25, 0.25], ["Ir", "4d", 0.75, 0.75, 0.75]], "relaxed_in": "r²SCAN", "starting_structure": "a calculated one from the Alexandria database"}, "values": {"filled_shells": {"Hf 5d": {"electrons_per_atom": 3.0, "centre_eV": -2.8, "lower_mark_eV": -4.9, "upper_mark_eV": -0.7}, "Zr 4d": {"electrons_per_atom": 3.1, "centre_eV": -2.8, "lower_mark_eV": -4.9, "upper_mark_eV": -0.7}, "Fe 3d": {"electrons_per_atom": 6.9, "centre_eV": -1.64, "lower_mark_eV": -3.4, "upper_mark_eV": -0.6}, "Ir 5d": {"electrons_per_atom": 7.9, "centre_eV": -3.67, "lower_mark_eV": -4.7, "upper_mark_eV": -2.0}}, "states_at_the_fermi_level_per_eV_per_atom": 0.39, "mean_states_per_eV_per_atom_in_ranges_from_the_fermi_level": {"−1.5 to 0 eV": 0.93, "−0.3 to 0 eV": 0.4, "0 to 0.3 eV": 0.42, "0 to 1.5 eV": 0.75}, "shares_at_the_fermi_level_percent": {"Zr 4d": 25, "Hf 5d": 21, "Fe 3d": 19, "Ir 5d": 13, "the rest": 22}, "states_at_the_fermi_level_per_eV_per_atom_of_its_element": {"Hf 5d": 0.33, "Zr 4d": 0.4, "Fe 3d": 0.29, "Ir 5d": 0.2}}, "ground_state": {"method": "r²SCAN", "program": "our DFT code", "energy_above_hull_meV_per_atom": 55, "magnetic_order": "ferromagnetic"}, "notes_on_the_results": {"notes": ["Within 1.5 eV of the Fermi level the density of states, per eV and atom and averaged over about 0.1 eV, is highest (1.31) at −0.80 eV. It stays above half of that from −2.23 to −0.33 eV, which reaches beyond those 1.5 eV. Within 1.5 eV of the Fermi level it is lowest (0.37) at +0.05 eV."]}, "run_times": {"this_property": ["Our DFT code, r²SCAN single point with density of states (4 atoms, 10×10×10 k-mesh, 18×18×18 k-mesh for the density of states, spin-polarised): 67 s on 4 vCPUs (AMD EPYC)."]}}